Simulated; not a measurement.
{"formula": "Sr2Rh3IrSb4", "space_group": "P-4m2", "property": "magnetic moments under pressure", "method": {"name": "r²SCAN, from cells of slightly less and more volume with the shape and atoms relaxed, at 0 K", "program": "dft", "known_error": "In our tests of r²SCAN on three strongly magnetic metals, the net moment's fall with pressure was within 12% of the measured one in two of them, but three times too small in YFe₂, and in 29 crystals whose d ln m/d ln V was 1 or more, another meta-GGA found no magnetic order in half, and typically differed by a factor of two in the rest."}, "notes": ["The values leave out spin–orbit coupling.", "The remaining notes are on the crystal's structure and ground state.", "The magnetic orders were compared without spin–orbit coupling, which is strong on Rh, and can change which is lowest."], "caution": "Some of these results are doubtful; see the notes after them.", "values": {"log_moment_slope_with_log_volume": 4.69, "hydrostatic_bulk_modulus_GPa": 103}, "structure": {"cell": {"a": 4.559, "c": 10.622}, "sites": [["Sr", "2g", 0, 0.5, 0.249], ["Rh", "1a", 0, 0, 0], ["Rh", "2g", 0, 0.5, 0.623], ["Ir", "1b", 0.5, 0.5, 0], ["Sb", "1c", 0.5, 0.5, 0.5], ["Sb", "1d", 0, 0, 0.5], ["Sb", "2g", 0, 0.5, 0.8708]], "relaxed_in": "r²SCAN", "starting_structure": "a calculated one from the Alexandria database"}, "ground_state": {"method": "r²SCAN", "program": "dft", "energy_above_hull_meV_per_atom": 12, "magnetic_order": "antiferromagnetic", "kind_of_order_is_decided_in_this_method": false}, "notes_on_the_results": {"notes": ["With 2% less and more volume (steps of 0.02 in ln V), and the shape and atoms relaxed, in the same magnetic order, the pressure changes by +2.17 and −1.96 GPa, which is a bulk modulus of 103 GPa. Each 1% of volume changes a by 0.39% and c by 0.21%.", "The integral of the spin density's size, which is 0.08 μB per atom, changes by −9.60% when squeezed and by +9.14% when stretched, so d ln m/d ln V is 4.69.", "Its elastic constants didn't settle whether the structure is mechanically stable, and these results are for it with its symmetry kept.", "The remaining notes are on the crystal's structure and ground state.", "The magnetic order is undecided, since the lowest states are too close to rank with confidence. DFT often gives a metal weak moments that the real one lacks, so this one's may not be real."]}, "run_times": {"this_property": ["r²SCAN relaxation in a fixed cell, 5 runs (20 atoms, 256 k-points, spin-polarised): from 44 s (1 step) to 1.8 min (4 steps) on 16 vCPUs (AMD EPYC), summing to 7.0 min."]}}